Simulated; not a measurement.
{"what": "Decomposition of AlBr2Cl in the gas", "formula": "AlBr2Cl", "about": "The first step by which one uncharged molecule falls into two, in the gas, which competes with atomic layer deposition. Routes of several steps, chains of radicals, reactions between molecules and those on surfaces weren't searched, and any of them can be far faster. The molecule is a precursor, a co-reactant or a possible by-product of a cycle that deposits a conductor, and may never have been made. Formulas show which atoms are joined, and no multiple bonds.", "method": {"program": "The DFT code, in Gaussian basis sets, with all electrons and scalar relativity (X2C), but for the values that are marked as in plane waves.", "search": "The learned potential OrbMol-v2 searched each species' shapes, conformers and spins. It also ranked the breaking of every bond outside a ring, and the usual eliminations, in which an atom or group moves through a ring of up to six to another that then leaves. It sought the saddles of up to six with low products. DFT followed the loss of each ligand from a metal, and what the potential found likeliest of the rest. Retro-ene steps, those that break two bonds of a ring, and most within one alkyl group weren't searched.", "structures": "The lowest few forms of each low spin, and the saddles, were relaxed in PBE0-D3(BJ), which also gave the harmonic vibrations. That used x2c-TZVPPall on C and H, and the energies' basis on other atoms.", "energies": "Single points on those structures, each with a search for lower electronic states, in x2c-TZVPPall (quadruple zeta from K on) with added diffuse functions, and with no counterpoise correction. Open shells are unrestricted, and so is a singlet where that lowers it. Each species has the spin that is lowest in ωB97M-V, which is the main method, and a saddle has the molecule's. ωB97M(2) is a double hybrid, which can fail badly for a partly filled d shell.", "CCSD(T)": "On restricted Hartree–Fock orbitals, in x2c-TZVPPall, plus MP2's change on going to x2c-QZVPPall with added diffuse functions. Hf to Hg instead have cc-pwCVTZ-PP and cc-pwCVQZ-PP, with core potentials. The valence is correlated, with any shells just under it. It isn't extrapolated to a complete basis.", "plane_waves": "Four functionals that are used on metals' surfaces are shown for comparison, and enter no rate. They are PAW single points on the same structures and spins, with 10 Å or more between periodic images, and cutoffs centred on 510 or 570 eV. RPBE has no dispersion, and optB88-vdW is close kin to rev-vdW-DF2, so their agreement shows little.", "thermal_terms": "An ideal gas of rigid rotors with unscaled harmonic vibrations, in one conformer. The entropy of modes under about 100 cm⁻¹ is damped by Grimme's formula. All the methods share these terms, and the spin–orbit shift.", "charges_and_bond_orders": "Intrinsic charges come from the DFT code's own form of intrinsic atomic orbitals, and bond orders are Wiberg–Mayer indices in similar orbitals.", "rates": "A channel with a saddle has transition-state theory's rate, with no tunnelling. One without is a rough ceiling, as no path was calculated: the equilibrium constant, times the rate at which its products would rejoin at every collision of hard spheres 5 Å across. That ceiling and kT/h cap every channel. A barrier to rejoining, a change of spin or the need to line up can make the real rate lower by powers of ten. Each is then slowed to 100 Pa of N2 by Lindemann and Hinshelwood's formula, with strong collisions and harmonic states. They're forward rates alone, and an error of 10 kJ/mol changes one 8-fold at 300 °C. The shared entropies' error can be tenfold too, and isn't in the spread."}, "check_against_measurements": "On 36 measured main-group bond enthalpies (nearly all to H, halogens or alkyls, and none of them to Ga or In), ωB97M-V is off by a mean of 10 kJ/mol (3.1%), and passes the marks that were set beforehand. Those had too few cases like this molecule's fastest channel to check it. Against 5 measured rates of silanes' and aluminium alkyls' eliminations at high pressure, the rates were off by a mean factor of 18.1 in ωB97M-V, 19.8 in PBE0-D3(BJ) and 86.0 in r²SCAN-D4. As free-energy barriers, in ωB97M-V, 8 differences between them of over 0.2 eV (0.68 on average) were 29% off, and 100% had the right sign. So ωB97M-V missed our pass mark (tenfold, with differences under 50% off and 85% right in sign). No transition metal's rate was checked, nor the slowing at low pressure.", "searched": {"starts_of_the_molecule": 20, "channels_ranked_by_the_learned_potential": 4, "saddles_sought": 0, "saddles_that_it_found": 0}, "channels": [{"reaction": "AlBr2Cl → AlBrCl + Br", "how": "a ligand leaves the metal", "products_less_the_molecule": {"enthalpy_at_298_K_kJ_per_mol": {"ωB97M-V": 406.6, "PBE0-D3(BJ)": 398.5, "r²SCAN-D4": 402.3, "ωB97M(2)": 410.0, "CCSD(T)": 411.2}, "agreement": "They agree on its sign, and span 13 kJ/mol, or 3% of ωB97M-V's.", "the_same_in_plane_waves": {"rev-vdW-DF2": 387.9, "r²SCAN+rVV10": 403.5, "optB88-vdW": 386.5, "RPBE": 366.7}, "spin–orbit_shift_within_those_kJ_per_mol (only degenerate radicals' and atoms' first-order lowering)": -15.4, "PBE0-D3(BJ)_entropy_at_298_K_and_1_bar_J_per_mol_K": 138}, "ceiling_on_the_forward_rate_at_300_°C": {"log10_per_s_in_100_Pa_of_N2": {"ωB97M-V": -23.3, "PBE0-D3(BJ)": -22.6, "r²SCAN-D4": -22.9, "ωB97M(2)": -23.6, "CCSD(T)": -23.7}, "in_ωB97M-V": {"at_high_pressure": {"log10_per_s": -20.1, "Arrhenius_energy_kJ_per_mol": 405, "log10_of_the_prefactor_per_s": 16.8}, "log10_of_the_share_of_10_Pa_of_this_reactant_that_this_step_alone_would_split_at_equilibrium": -12.9}}}, {"reaction": "AlBr2Cl → AlBr2 + Cl", "how": "a ligand leaves the metal", "products_less_the_molecule": {"enthalpy_at_298_K_kJ_per_mol": {"ωB97M-V": 480.8, "PBE0-D3(BJ)": 462.1, "r²SCAN-D4": 466.5, "ωB97M(2)": 474.2, "CCSD(T)": 473.5}, "agreement": "They agree on its sign, and span 19 kJ/mol, or 4% of ωB97M-V's.", "the_same_in_plane_waves": {"rev-vdW-DF2": 453.4, "r²SCAN+rVV10": 467.2, "optB88-vdW": 450.9, "RPBE": 432.2}, "spin–orbit_shift_within_those_kJ_per_mol (only degenerate radicals' and atoms' first-order lowering)": -3.7, "PBE0-D3(BJ)_entropy_at_298_K_and_1_bar_J_per_mol_K": 133}, "ceiling_on_the_forward_rate_at_300_°C": {"log10_per_s_in_100_Pa_of_N2": {"ωB97M-V": -29.7, "PBE0-D3(BJ)": -28.0, "r²SCAN-D4": -28.4, "ωB97M(2)": -29.1, "CCSD(T)": -29.0}, "in_ωB97M-V": {"at_high_pressure": {"log10_per_s": -27.0, "Arrhenius_energy_kJ_per_mol": 479, "log10_of_the_prefactor_per_s": 16.7}, "log10_of_the_share_of_10_Pa_of_this_reactant_that_this_step_alone_would_split_at_equilibrium": -16.4}}}], "these_channels_together": {"conditions": "10 Pa of the vapour in 100 Pa of N2. In ωB97M-V at 300 °C the fastest is AlBr2Cl → AlBrCl + Br, which has only a ceiling. It's for single molecules, with no oligomer counted.", "fastest_of_them_at_300_°C": "the same in every method", "log10_of_the_ceiling_on_the_forward_rate_per_s": {"100 °C": {"ωB97M-V": -42.5, "PBE0-D3(BJ)": -41.4, "r²SCAN-D4": -41.9, "ωB97M(2)": -42.9, "CCSD(T)": -43.1}, "200 °C": {"ωB97M-V": -30.8, "PBE0-D3(BJ)": -29.9, "r²SCAN-D4": -30.3, "ωB97M(2)": -31.2, "CCSD(T)": -31.3}, "300 °C": {"ωB97M-V": -23.3, "PBE0-D3(BJ)": -22.6, "r²SCAN-D4": -22.9, "ωB97M(2)": -23.6, "CCSD(T)": -23.7}, "400 °C": {"ωB97M-V": -18.1, "PBE0-D3(BJ)": -17.5, "r²SCAN-D4": -17.8, "ωB97M(2)": -18.3, "CCSD(T)": -18.4}}, "spread_across_methods_in_powers_of_ten": {"100 °C": 1.7, "200 °C": 1.3, "300 °C": 1.1, "400 °C": 0.9}, "°C_at_which_the_ceiling_on_the_forward_rate_reaches_0.01_per_s": {"ωB97M-V": "over 800", "PBE0-D3(BJ)": "over 800", "r²SCAN-D4": "over 800", "ωB97M(2)": "over 800", "CCSD(T)": "over 800"}, "°C_at_which_AlBr2Cl → AlBrCl + Br_alone_would_split_1%_of_10_Pa_of_its_reactant_at_equilibrium": {"ωB97M-V": "over 800", "PBE0-D3(BJ)": "over 800", "r²SCAN-D4": "over 800", "ωB97M(2)": "over 800", "CCSD(T)": "over 800"}}, "species": [{"species": "AlBr2Cl", "spin_in_ωB97M-V": "singlet", "in_PBE0-D3(BJ)": {"ligands": [{"ligand": "Br", "count": 2, "distances_Å": {"Al–Br": [2.223]}, "summed_bond_order": 1.03, "intrinsic_charge_e": -0.28}, {"ligand": "Cl", "count": 1, "distances_Å": {"Al–Cl": [2.072]}, "summed_bond_order": 0.95, "intrinsic_charge_e": -0.35}], "centre's_charge_e": {"intrinsic": 0.9, "Bader": 2.34}, "dipole_moment_D": 0.24, "highest_filled_level_eV": -8.76, "orbital_gap_eV": 7.11, "zero_point_energy_kJ_per_mol": 10.6, "entropy_at_298_K_J_per_mol_K": 344, "atoms_Å": "Al 0.000 0.000 0.000; Br 0.550 1.117 1.841; Br -2.108 -0.038 -0.704; Cl 1.460 -1.012 -1.066"}}, {"species": "AlBrCl", "spin_in_ωB97M-V": "doublet", "in_PBE0-D3(BJ)": {"ligands": [{"ligand": "Br", "count": 1, "distances_Å": {"Al–Br": [2.261]}, "summed_bond_order": 1.08, "intrinsic_charge_e": -0.28}, {"ligand": "Cl", "count": 1, "distances_Å": {"Al–Cl": [2.102]}, "summed_bond_order": 1.0, "intrinsic_charge_e": -0.36}], "centre's_charge_e": {"intrinsic": 0.64, "Bader": 1.59}, "atoms_Å": "Al 0.000 0.000 0.000; Br 1.503 1.522 0.733; Cl -1.216 0.471 -1.649"}}, {"species": "Br", "spin_in_ωB97M-V": "doublet"}, {"species": "AlBr2", "spin_in_ωB97M-V": "doublet", "in_PBE0-D3(BJ)": {"ligands": [{"ligand": "Br", "count": 2, "distances_Å": {"Al–Br": [2.262]}, "summed_bond_order": 1.08, "intrinsic_charge_e": -0.28}], "centre's_charge_e": {"intrinsic": 0.57, "Bader": 1.55}, "atoms_Å": "Al 0.000 0.000 0.000; Br 1.201 1.010 1.630; Br 0.236 -2.224 -0.338"}}, {"species": "Cl", "spin_in_ωB97M-V": "doublet"}], "relaxed_again_in_plane_waves": {"method": "From the same search, relaxed in rev-vdW-DF2 with the spin held, and with vibrations by finite differences. Its entropy is harmonic, at 1 bar, with softer modes raised to 50 cm⁻¹.", "species": [{"species": "AlBr2Cl", "in_rev-vdW-DF2": {"spin": "singlet", "entropy_at_298_K_J_per_mol_K": 348, "wavenumbers_cm⁻¹_(imaginary_as_negative)": "95 113 172 263 493 568"}}]}, "run_times": ["search over shapes, conformers and spins, with the learned potential OrbMol-v2, 3 runs (3 to 4 atoms): 9 to 13 s each on 4 vCPUs (AMD EPYC).", "rev-vdW-DF2 relaxations and vibrations in plane waves, in the DFT code (4 atoms): 418 s on 8 vCPUs (AMD EPYC).", "single points in four functionals in plane waves, in the DFT code, 6 runs (1 to 4 atoms): 69 to 276 s each on 8 vCPUs (AMD EPYC).", "PBE0-D3(BJ) relaxations and vibrations, in the DFT code, 5 runs (1 to 4 atoms): 5 to 212 s each on 4 vCPUs (AMD EPYC).", "single points in four functionals, with PBE0's charges and bond orders, in the DFT code, 5 runs (1 to 4 atoms): 4 to 48 s each on 4 vCPUs (AMD EPYC).", "survey of the ways to fall apart, with the learned potential OrbMol-v2 (4 atoms): 22 s on 4 vCPUs (Intel Xeon).", "CCSD(T) in a triple-zeta basis, and MP2 in a quadruple-zeta one, in the DFT code, 2 runs (3 to 4 atoms): 19 to 22 s each on 8 vCPUs (AMD EPYC).", "CCSD(T) in a triple-zeta basis, and MP2 in a quadruple-zeta one, in the DFT code, 3 runs (1 to 3 atoms): 3 to 26 s each on 4 vCPUs (AMD EPYC)."]}